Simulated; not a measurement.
{"formula": "PdRhO2", "space_group": "R-3m", "property": "electron–phonon coupling and superconductivity", "method": {"name": "Harmonic phonons and their coupling to the electrons by linear response in r²SCAN, without spin–orbit coupling, and then the isotropic Eliashberg equations, with an assumed μ* of 0.13, the conventional value (arXiv:cond-mat/9604124), which we take at the phonons' root mean square energy", "program": "dft", "known_error": "In our tests on 39 superconductors it gave 0.3 to 5.5 times the measured transition temperature, and typically 1.3 times, on 20 its λ was typically 1.5 times the value inferred from experiment, and a few metals that hardly superconduct, or don't, got transitions of up to 12 K."}, "notes": ["The mesh of phonons stands for a supercell 12 Å wide. The electrons' smearing of 0.4 eV, with which the phonons were calculated, can hide a weak charge-density wave. For the sums over the Fermi surface, the phonons and their coupling were interpolated onto a much denser mesh.", "A transition temperature of zero means that none was found down to 0.1 K."], "values": {"electron_phonon_coupling_lambda": 0.12, "lambda_by_the_element_that_moves": {"Pd": 0.1, "Rh": 0.01, "O": 0.01}, "three_lowest_branches_share_of_lambda_percent": 93, "most_strongly_coupled_share_of_the_zone_that_gives_half_of_lambda_percent": 22, "superconducting_temperature_K": 0.0, "superconducting_temperature_at_other_mu_star_K": {"0.10": 0, "0.16": 0}, "superconducting_temperature_anisotropic_K": 0.0, "sommerfeld_coefficient_with_phonon_enhancement_mJ_per_K2_per_mol_of_formula_units": 1.5, "states_of_both_spins_at_fermi_level_per_eV_per_atom": 0.14, "plasma_energy_eV": 3.4, "root_mean_square_fermi_speed_1e6_m_per_s": 0.6, "coupling_weighted_logarithmic_mean_phonon_energy_meV": 14, "coupling_weighted_root_mean_square_phonon_energy_meV": 20, "lambda_times_mean_square_phonon_energy_meV2": 49, "phonon_energy_below_which_half_of_lambda_lies_meV": 12, "highest_phonon_energy_meV": 85}, "structure": {"cell": {"a": 3.036, "c": 18.087}, "sites": [["Pd", "3a", 0, 0, 0], ["Rh", "3b", 0, 0, 0.5], ["O", "6c", 0, 0, 0.1104]], "relaxed_in": "r²SCAN", "starting_structure": "a calculated one from the Materials Cloud three-dimensional crystals database, as copied in the data set Massive Atomic Diversity"}, "ground_state": {"method": "r²SCAN", "program": "dft", "energy_above_hull_meV_per_atom": 0, "magnetic_order": "none"}, "notes_on_the_results": {"notes": ["With an eighth of the points on the mesh for the Fermi surface, λ comes out 6% lower. That is usually mostly the coarser mesh's own error, and no error bar. The full mesh's density of states is within 3% of the converged one. The phonons' own mesh wasn't refined."]}, "run_times": {"this_property": ["r²SCAN single point (4 atoms, 256 k-points): 5 s on 4 vCPUs (AMD EPYC).", "r²SCAN relaxation (4 atoms, 800 k-points, 2 steps): 7 s on 4 vCPUs (AMD EPYC).", "r²SCAN relaxation (4 atoms, 5,324 k-points, 3 steps): 10 s on 16 vCPUs (AMD EPYC).", "r²SCAN DFPT electron–phonon coupling with its ground state, Boltzmann resistivity and Eliashberg equations (4 atoms, 864 k-points, 32-point q-mesh, 10,976-point fine k- and q-mesh): 66 min on 16 vCPUs (AMD EPYC).", "Together these used 18 vCPU-hours."]}}